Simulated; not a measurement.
{"formula": "BiNb3(PO4)6", "space_group": "R3", "property": "Pockels effect", "method": {"name": "r²SCAN perturbation theory for χ⁽²⁾, the Raman tensors, the Born charges and the vibrations at Γ, in a clamped cell at 0 K and at low optical frequency", "program": "The DFT code, with our own scripts for combining those by Veithen, Gonze and Ghosez's formula", "known_error": "In our tests on ten bulk crystals with gaps over 1.5 eV in r²SCAN, a main entry was typically 16% from the measured one and 0.6 to 1.3 times it, but three or four times off against films of AlN and GaN, and other entries were rougher."}, "notes": ["r is in Voigt's notation, with x along a and z along c. Symmetry gives the entries that aren't listed, and all change sign in the inverted crystal.", "Each largest value is over all polarisations of the light and directions of the field. The field's sense, which isn't given, is the one that makes r positive, and its parts' signs follow that.", "A field E changes the refractive index n by −n³rE/2.", "Where a cation has a lone pair, as Pb, Bi and Sn can, r²SCAN can greatly overstate the polar distortion, as it did in PbTiO₃ and Sn₂P₂S₆.", "The tests that give the known error had no compound of Bi.", "The values leave out spin–orbit coupling."], "structure": {"cell": {"a": 8.758, "c": 22.459}, "sites": [["Bi", "3a", 0, 0, -0.0001], ["Nb", "3a", 0, 0, 0.2231], ["Nb", "3a", 0, 0, 0.5047], ["Nb", "3a", 0, 0, 0.7228], ["P", "9b", 0.0457, 0.3791, 0.7817], ["P", "9b", 0.0783, 0.6922, 0.2803], ["O", "9b", 0.0231, 0.2037, 0.4608], ["O", "9b", 0.021, 0.8328, 0.2747], ["O", "9b", 0.0599, 0.2111, 0.7702], ["O", "9b", 0.0666, 0.2326, 0.0628], ["O", "9b", 0.1579, 0.7494, 0.6148], ["O", "9b", 0.1577, 0.4712, 0.8376], ["O", "9b", 0.1907, 0.7202, 0.2248], ["O", "9b", 0.1959, 0.7358, 0.3363]], "relaxed_in": "r²SCAN", "starting_structure": "a guess, made by putting other elements into another crystal's structure, and relaxing or resizing it with learned potentials"}, "values": {"largest_r_pm_per_V": 1.73, "largest_n3r_pm_per_V": 10.5, "largest_n3r_over_the_permittivity_along_the_field_pm_per_V": 0.91, "of_the_largest_r": {"light_polarised": "along c", "field": "along c", "electrons_part_pm_per_V": 0.75, "ions_part_pm_per_V": 0.98, "clamped_permittivity_along_the_field": 11.5, "vibrations_that_give_most": [{"frequency_cm-1": 335, "part_pm_per_V": 0.89, "kinetic_energy": "80% on O and 14% on Nb"}, {"frequency_cm-1": 177, "part_pm_per_V": -0.29, "kinetic_energy": "49% on O, 29% on Nb and 18% on P"}]}, "r_pm_per_V": {"r33": 1.73, "r11": -0.74, "r13": -0.48, "r22": -0.43, "r41": -0.3, "r51": 0.15}, "electrons_parts_pm_per_V": {"r33": 0.75, "r11": -0.43, "r13": -0.28, "r22": -0.41, "r41": 0.0, "r51": -0.29}, "ions_parts_pm_per_V": {"r33": 0.98, "r11": -0.31, "r13": -0.2, "r22": -0.02, "r41": -0.3, "r51": 0.45}, "refractive_indices_for_light_polarised": {"across c": 1.859, "along c": 1.823}}, "ground_state": {"method": "r²SCAN", "program": "dft", "energy_above_hull_meV_per_atom": 0, "magnetic_order": "none"}, "notes_on_the_results": {"notes": ["The electrons' response keeps r²SCAN's own gap, which is about 2.9 eV on its k-mesh, though a mesh can miss the band edges. The cell is clamped, as above its acoustic resonances, so the part that a piezoelectric strain adds is left out.", "The product n³r is largest for about the same light and field as r.", "The ratio of n³r to the clamped permittivity along the field is largest for about the same light and field as r.", "The remaining notes are on the crystal's structure and ground state.", "Without spin–orbit coupling, a wide gap in r²SCAN of an oxide of Bi is typically within about 10% of the measured edge of absorption."]}, "run_times": {"this_property": ["r²SCAN DFPT Raman tensors and χ⁽²⁾ with their ground state (34 atoms, 3×3×3 k-mesh, further k-points of its own for the field's response): 4.5 min on 16 vCPUs (Intel Xeon).", "r²SCAN DFPT Γ-point phonons, permittivity and Born charges with their ground state (34 atoms, 3×3×3 k-mesh, further k-points of its own for the field's response): 78 s on 16 vCPUs (AMD EPYC).", "Together these used 93 vCPU-minutes."]}}